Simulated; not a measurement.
{"formula": "LiV2O3(PO4)", "space_group": "P2_1", "property": "electric field gradients and quadrupole couplings", "method": {"name": "r²SCAN+U (U = 1 eV on V)", "program": "dft", "known_error": "In our tests on 74 crystals, none a known magnet or with a U, 83 quadrupole couplings lay typically 10% from the measured ones, but small ones can be far off, and in four salts with nearly degenerate d orbitals Fe's Mössbauer splittings were mostly 1.6 to 3 times too large."}, "notes": ["The gradients are for atoms at rest. Vzz is the tensor's principal value of largest size. A coupling is the size of eQVzz/h, for the isotope's tabulated quadrupole moment Q (Stone, IAEA, INDC(NDS)-0833, 2021). A site's number counts its element's sites in the structure's order.", "The gradients are those of the magnetic state, whose order, uneven filling of the orbitals or slight distortion can give a site a gradient or an asymmetry that the structure's symmetry forbids. Where it makes a site's atoms differ, the largest is given. An NQR line leaves out the hyperfine field of that order, which would split it.", "The remaining notes are on the crystal's structure and ground state.", "r²SCAN+U can choose the wrong magnetic order, or give one to a crystal that really has none.", "A U can give moments to a compound with one d electron that really has none, as it does the metal SrVO₃, and VO₂, whose ions really pair."], "caution": "Some of these results are doubtful; see the notes after them.", "values": {"sites": {"Li": {"Vzz_1e21_V_per_m2": 0.15, "asymmetry": 0.93, "isotope": "7Li", "quadrupole_coupling_size_MHz": 0.146, "highest_NQR_line_MHz": 0.082}, "V1": {"Vzz_1e21_V_per_m2": 3.41, "asymmetry": 0.73, "Vzz_axis": "at 81° to its shortest bond (to O)", "isotope": "51V", "quadrupole_coupling_size_MHz": 4.29, "highest_NQR_line_MHz": 0.866}, "V2": {"Vzz_1e21_V_per_m2": 4.66, "asymmetry": 0.95, "Vzz_axis": "at 88° to its shortest bond (to O)", "isotope": "51V", "quadrupole_coupling_size_MHz": 5.86, "highest_NQR_line_MHz": 1.13}, "P": {"Vzz_1e21_V_per_m2": -1.82, "asymmetry": 0.33}, "O1": {"Vzz_1e21_V_per_m2": 9.67, "asymmetry": 0.1, "isotope": "17O", "quadrupole_coupling_size_MHz": 5.99, "highest_NQR_line_MHz": 1.79}, "O2": {"Vzz_1e21_V_per_m2": 9.49, "asymmetry": 0.57, "isotope": "17O", "quadrupole_coupling_size_MHz": 5.87, "highest_NQR_line_MHz": 1.67}, "O3": {"Vzz_1e21_V_per_m2": 10.6, "asymmetry": 0.27, "isotope": "17O", "quadrupole_coupling_size_MHz": 6.59, "highest_NQR_line_MHz": 1.95}, "O4": {"Vzz_1e21_V_per_m2": -2.64, "asymmetry": 0.63, "isotope": "17O", "quadrupole_coupling_size_MHz": 1.63, "highest_NQR_line_MHz": 0.46}, "O5": {"Vzz_1e21_V_per_m2": 9.88, "asymmetry": 0.48, "isotope": "17O", "quadrupole_coupling_size_MHz": 6.11, "highest_NQR_line_MHz": 1.76}, "O6": {"Vzz_1e21_V_per_m2": -3.62, "asymmetry": 0.51, "isotope": "17O", "quadrupole_coupling_size_MHz": 2.24, "highest_NQR_line_MHz": 0.642}, "O7": {"Vzz_1e21_V_per_m2": 2.87, "asymmetry": 0.55, "isotope": "17O", "quadrupole_coupling_size_MHz": 1.78, "highest_NQR_line_MHz": 0.506}}}, "structure": {"cell": {"a": 4.9, "b": 9.771, "c": 4.929, "beta": 97.78}, "sites": [["Li", "2a", 0.1786, 0, 0.0395], ["V", "2a", 0.3484, 0.7158, 0.8594], ["V", "2a", 0.3758, 0.5241, 0.3738], ["P", "2a", 0.089, 0.2687, 0.6836], ["O", "2a", 0.0759, 0.8149, 0.0921], ["O", "2a", 0.0896, 0.6724, 0.5203], ["O", "2a", 0.1593, 0.394, 0.524], ["O", "2a", 0.1993, 0.5646, 0.0527], ["O", "2a", 0.3497, 0.1872, 0.8059], ["O", "2a", 0.4178, 0.8806, 0.7668], ["O", "2a", 0.4409, 0.0907, 0.3122]], "relaxed_in": "r²SCAN+U (U = 1 eV on V)", "starting_structure": "a calculated one from the Alexandria database"}, "ground_state": {"method": "r²SCAN+U", "program": "dft", "energy_above_hull_meV_per_atom": 65, "magnetic_order": "ferromagnetic", "kind_of_order_is_decided_in_this_method": false}, "notes_on_the_results": {"notes": ["By Löwdin's projections, V1's d orbitals hold 3.14 electrons, and dxy + dx²−y² − (dxz + dyz)/2 − dz² is −0.12, with z along the axis of Vzz; V2's d orbitals hold 3.16 electrons, and dxy + dx²−y² − (dxz + dyz)/2 − dz² is −0.06, with z along the axis of Vzz. These counts move charge from anions to cations, so they compare only between sites with like neighbours, and to about 0.03 electron. A positive imbalance makes Vzz more positive, but uneven p orbitals, which aren't counted, often outweigh it.", "Where the asymmetry is near 1, Vzz's sign and axis say little.", "The remaining notes are on the crystal's structure and ground state.", "The magnetic order is undecided, since the lowest states are too close to rank with confidence.", "The gap depends on the order: in r²SCAN+U and on the same k-points, another state, with opposed spins and no net moment, has a gap that is 0.13 eV wider.", "The electrons with a U may settle in several states, and this is the lowest that a search found in this cell."]}, "run_times": {"this_property": ["r²SCAN+U single point with electric field gradients (22 atoms, 224 k-points, spin-polarised): 94 s on 16 vCPUs (Intel Xeon).", "r²SCAN+U single point (22 atoms, 224 k-points, spin-polarised): 82 s on 16 vCPUs (Intel Xeon).", "Together these used 47 vCPU-minutes."]}}